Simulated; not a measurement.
{"formula": "Sr8PtSi2O14", "space_group": "C2", "property": "point defect", "of": {"defect": "La on Sr's site", "site": ["Sr", "4c", 0.0225, 0, 0.8007]}, "method": {"name": "r²SCAN supercell at one k-point, searched from several starting structures in PBEsol, corrected for its size, and set against HSE06's band edges", "program": "VASP 6.6.1, with our DFT code for the band edges and the permittivity, and pydefect 0.10.1 for the correction", "known_error": "Twenty donors' levels were 0.15 eV from measured ones on average, but the seven deeper than 0.1 eV were 0.4 off and the worst 1.4; formation energies were 0.5 eV off for Schottky and Frenkel pairs, nearly all in halides, and a like calculation of neutral oxygen vacancies was 0.8 eV off."}, "notes": ["The band edges are HSE06's, by our DFT code, 4.0 eV apart. Aligned by the mean electrostatic potential, HSE06's valence-band top lies 0.89 eV below r²SCAN's, and its conduction-band bottom 0.47 eV above r²SCAN's, whose gap is 2.67 eV with the supercell's settings. These values leave out spin–orbit coupling, which narrows the ground state's gap by 0.10 eV. Unless it is said below, a deep level stays put while those edges move, so its depth changes by that edge's shift.", "This La has its usual valence at a charge of +1, so at −1 the last electrons may be trapped on the host's atoms beside it. Only the nearest neighbours are listed, so longer bonds may be left out.", "The remaining notes are on the crystal's structure and ground state.", "In our tests on compounds of Rh, Ir, Pd, Pt or Au with oxygen or a halogen, the gap in r²SCAN was typically 30 to 50% narrower than HSE06's, which may itself be too wide."], "caution": "Some of these results are doubtful; see the notes after them.", "values": {"stable_charges": null, "transition_levels": null, "formation_energy_with_fermi_level_at_valence_band_top_eV": null, "formation_energy_with_fermi_level_in_mid_gap_eV": null}, "structure": {"cell": {"a": 18.93, "b": 5.729, "c": 7.183, "beta": 110.54}, "sites": [["Sr", "4c", 0.0225, 0, 0.8007], ["Sr", "4c", 0.0924, 0.4808, 0.4596], ["Sr", "4c", 0.167, 0.5014, 0.9956], ["Sr", "4c", 0.1852, 0.9958, 0.292], ["Pt", "2a", 0, 0.5003, 0], ["Si", "4c", 0.1712, 0.9787, 0.7063], ["O", "4c", 0.0383, 0.5033, 0.7598], ["O", "4c", 0.0802, 0.261, 0.1414], ["O", "4c", 0.0799, 0.7381, 0.1406], ["O", "4c", 0.0874, 0.0205, 0.541], ["O", "4c", 0.1737, 0.0283, 0.9315], ["O", "4c", 0.1974, 0.7086, 0.6965], ["O", "4c", 0.2302, 0.1551, 0.6565]], "relaxed_in": "r²SCAN", "starting_structure": "a calculated one from the Materials Project"}, "ground_state": {"method": "r²SCAN", "program": "our DFT code", "energy_above_hull_meV_per_atom": 3, "magnetic_order": "none"}, "notes_on_the_results": {"notes": ["Charges from +1 to −1 were calculated, in a supercell of 100 atoms whose images lie 10.1 Å apart. There, at one mean-value k-point, away from Γ, VASP relaxed 14 defect structures with PBEsol, and then, with r²SCAN, the best at each charge that the defect held. A relaxation stops, often at its first step in the second functional, once it is predicted to gain under 4 meV more in the first or 8 meV in the second, and that gain is counted. One that runs out of steps may have up to 50 meV left. The size correction (after Kumagai and Oba) uses a static permittivity of 12.1 to 19.3 by axis. Of three sites it is on the one that is lowest at a charge of +1, by 0.14 and 0.27 eV in PBEsol. Its other charges were started only there, and on another site its levels may differ. Of the four sites that Sr has, only three were calculated.", "The defect's levels aren't settled, since at a charge of −1 a run didn't finish or didn't settle.", "The study goes on without counting those runs of the defect, so none of the numbers below is settled. As the Fermi level rises through the gap, the defect's charge goes from +1 to −1. (+1/−1) lies 2.41 eV above the valence-band top and 1.62 eV below the conduction-band bottom. It takes more than one electron at once, but there the charge 0 lies 0.07 eV higher, so near that a negative U isn't shown. A missing state could only deepen the donor level.", "At a charge of +1, it has 9 O at 2.49 to 2.77 Å and 1 Si at 3.13 Å, where Sr had 9 O at 2.57 to 2.92 Å and 1 Si at 3.12 Å. At a charge of −1, it has 9 O at 2.31 to 2.94 Å and 1 Si at 3.16 Å, where Sr had 9 O at 2.57 to 2.92 Å and 1 Si at 3.12 Å, and 2 O atoms have moved 0.8 to 1.0 Å off their sites.", "Formation energy, not settled: 0.77 eV with the Fermi level in mid-gap (−1.25 eV at the valence-band top and −0.46 eV at the conduction-band bottom), under the conditions of growth that favour the defect most, with chemical potentials, counted from the elements at 0 K, of −6.53 eV for La and −4.17 eV for Sr, in equilibrium with elemental Pt, solid Sr₄PtO₆ from the Materials Project and solid La₂O₃ from the Materials Project. Where the energy is below zero, the defect would form until it had moved the Fermi level. These energies put the crystal 3 meV per atom above its competing phases of other formulas, which is within the functional's error, so it is taken as level with them, which narrows the chemical potentials' range or fixes them.", "At a charge of −1 the defect can capture a hole from the valence-band top, which frees 2.34 eV. Its luminescence isn't settled, since its levels aren't, so these numbers are only for information. The atoms then move, by 4.7 amu^½ Å in mass-weighted distance, and give 1.26 eV to phonons, so the emission peaks at 1.08 eV. Of that relaxation, 0.32 eV is the correction for the cell's size, mostly for the ions' polarisation beyond it. The motion and its forces are only those within the cell. By the forces that set off that motion, the phonons' mean energy is 32 meV, and so the Huang–Rhys factor is 39. That makes the band 0.48 eV wide at half its height in the cold, and 0.64 eV at 300 K. The two states' parabolas cross 0.23 eV up, which is the classical barrier to capture without light. Any error in HSE06's gap passes into these energies. This capture is at the level (0/−1), 2.34 eV above the valence-band top and 1.69 eV below the conduction-band bottom. That isn't among the levels above, since the state at a charge of 0 misses being stable by 0.07 eV where it comes nearest. In that state, with one unpaired electron and 54% of the atoms' spin on one Pt, it has 9 O at 2.51 to 2.86 Å and 1 Si at 3.13 Å, where Sr had 9 O at 2.57 to 2.92 Å and 1 Si at 3.12 Å.", "At a charge of −1 at least one starting structure didn't settle, or rearranged the whole cell, and is left out. Where La has a partly filled d or f shell, its levels are less sure, since r²SCAN misplaces such a shell."]}, "run_times": {"this_property": ["Our DFT code, r²SCAN single point (25 atoms, 24 k-points): 17 s on 4 vCPUs (AMD EPYC).", "Our DFT code, HSE06 single point with band energies (25 atoms, 36 k-points, bands at 3 k-points): 3.5 min on 16 vCPUs (AMD EPYC).", "Our DFT code, r²SCAN single point with band energies (25 atoms, 48 k-points, bands at 4 k-points): 38 s on 4 vCPUs (AMD EPYC).", "Our DFT code, r²SCAN DFPT Γ-point phonons, permittivity and Born charges with their ground state (25 atoms, 48 k-points, further k-points of its own for the field's response): 2.1 min on 16 vCPUs (AMD EPYC).", "pydefect, finite-size charge corrections, 12 runs: 2 to 3 s each on 4 vCPUs, summing to 30 s.", "Its runs, timed or not, include those on the perfect crystal, and any on an element, but not those behind its hull of competing phases."]}}